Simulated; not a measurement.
{"formula": "AgBiPtS3", "space_group": "P2_12_12_1", "property": "elastic stiffness", "method": {"name": "r²SCAN, from the stresses under strains of about 1% with the atoms relaxed, at 0 K", "program": "dft", "known_error": "In our tests of r²SCAN on semiconductors and insulators without moments, the bulk modulus was typically 6% from the measured one (167 crystals), and the shear modulus 4%, mostly too high (57)."}, "notes": ["The constants are the independent ones, in Voigt's notation, with x along a and y in the plane of a and b.", "The first three moduli are a polycrystal's, as Hill's means of Reuss's and Voigt's bounds, and they give the sound speeds and the Debye temperature. The hydrostatic bulk modulus is a single crystal's, in the limit of zero pressure. The minimum conductivity is Cahill's estimate of what vibrations alone would carry in the same solid fully disordered, at high temperature, and isn't the crystal's.", "An elastically stable crystal can still have unstable vibrations.", "The values leave out spin–orbit coupling.", "The remaining notes are on the crystal's structure and ground state.", "r²SCAN puts Cu's and Ag's filled d levels too high, so such a compound's gap is typically 0.6 to 1.1 eV too narrow, and can close.", "With spin–orbit coupling a gap in r²SCAN is usually too narrow, so it needn't be nearer the real one than the gap without."], "caution": "The crystal's structure or ground state is in some doubt; see the notes after the results.", "values": {"bulk_modulus_GPa": 43.3, "shear_modulus_GPa": 16.5, "young_modulus_GPa": 43.8, "poisson_ratio": 0.33, "elastically_stable": true, "elastic_constants_GPa": {"C11": 40.8, "C12": 30.9, "C13": 41.7, "C22": 86.0, "C23": 38.7, "C33": 78.2, "C44": 14.9, "C55": 20.5, "C66": 25.7}, "density_g_per_cm3": 7.68, "hydrostatic_bulk_modulus_GPa": 39.2, "bulk_modulus_bounds_GPa": [39.2, 47.5], "shear_modulus_bounds_GPa": [14.5, 18.5], "universal_anisotropy_index": 1.6, "bulk_over_shear_modulus": 2.63, "young_moduli_along_x_y_z_GPa": [17.0, 61.2, 34.8], "linear_compressibilities_along_x_y_z_per_TPa": [22.9, 4.04, -1.43], "longitudinal_sound_speed_km_per_s": 2.92, "transverse_sound_speed_km_per_s": 1.46, "mean_sound_speed_km_per_s": 1.64, "debye_temperature_K": 175, "minimum_lattice_thermal_conductivity_W_per_m_K": 0.42}, "structure": {"cell": {"a": 4.796, "b": 8.052, "c": 13.627}, "sites": [["Ag", "4a", 0.0392, 0.1691, 0.4453], ["Bi", "4a", 0.0677, 0.1635, 0.1279], ["Pt", "4a", 0.0124, 0.5986, 0.7445], ["S", "4a", 0.1961, 0.1076, 0.9127], ["S", "4a", 0.2306, 0.3437, 0.7115], ["S", "4a", 0.1995, 0.5758, 0.9005]], "relaxed_in": "r²SCAN", "starting_structure": "a calculated one from the Open Quantum Materials Database"}, "ground_state": {"method": "r²SCAN", "program": "dft", "energy_above_hull_meV_per_atom": 12, "magnetic_order": "none"}, "notes_on_the_results": {"notes": ["The remaining notes are on the crystal's structure and ground state.", "The crystal's relaxation moved far from the starting structure.", "The ground state's band edges weren't searched for again with spin–orbit coupling, so its gap with that may be too wide."]}, "run_times": {"this_property": ["r²SCAN relaxation in a fixed cell for the elastic constants, 7 runs (24 atoms, 135 k-points): from 54 s (4 steps) to 2.6 min (6 steps) on 16 vCPUs (AMD EPYC), summing to 14 min.", "r²SCAN single point for the elastic constants (24 atoms, 135 k-points): 24 s on 16 vCPUs (AMD EPYC).", "Together these used 3.7 vCPU-hours."]}}